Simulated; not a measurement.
{"material": "A free film of monoclinic (P2₁/c) HfO2 with (110) faces, 8 layers of cations thick, at its crystal's own lattice, with 2 × (H2O taken up) on each face of the cell", "series": ["A free film of monoclinic (P2₁/c) HfO2 with (110) faces, 8 layers of cations thick, at its crystal's own lattice, with both faces ended alike. What changes is the ending.", "A free film of HfO2 with faces that come from the fluorite cube's {110}, 8 layers of cations thick, at its crystal's own lattice, with 2 × (H2O taken up) on each face of the cell. What changes is the phase and its face.", "A free film of monoclinic (P2₁/c) HfO2 with (110) faces, 8 layers of cations thick, at its crystal's own lattice, with n × (H2O taken up) on each face of the cell. What changes is the number n.", "A free film of a compound in the phase monoclinic (P2₁/c) with (110) faces, 8 layers of cations thick, at its crystal's own lattice, with 2 × (H2O taken up) on each face of the cell. What changes is the compound."], "method": "Plane-wave PAW DFT in VASP 6.6.1, with static nuclei and a 600 eV cutoff, on a neutral periodic film of Hf16O36H8 with 14 Å of vacuum and a dipole correction. It was cut from the crystal's r²SCAN+rVV10 structure (indexed on a cell of 5.087, 5.183 and 5.249 Å at 90.0°, 99.3° and 90.0°), with a face of 5.249 × 7.262 Å at 96.5°. Energies are on a 2×1 k-mesh that is shifted off Γ. Levels are on a 2×2 one with Γ, which can miss a band's edge, and so are HSE06's energies, as differences from r²SCAN+rVV10's. One-shot HSE06 is HSE06's energy and levels on r²SCAN+rVV10's orbitals, without self-consistency. There is no vibrational energy, substrate or electrode. The learned potential PET-MAD, with an electrostatic term of ours, relaxed 740 arrangements of a face on 2 cuts of the crystal, with the inside held, and then 64 whole films. With its steps, r²SCAN+rVV10 relaxed 3 structures, and this is the lowest that keeps the phase. The others ended +0.04 and +0.04 eV from it. No larger cell was searched, and no other phase unless the film fell into it. Every atom was free, with no symmetry. The other functionals' values are single points on that structure and on its crystal's. By our own marks, a film keeps its phase if at most a twentieth of its middle layers' bonds break, as few are new, and as vectors they lie within 0.42 Å of the crystal's on average. A bond that moves by over 1.2 Å counts as broken.", "known_errors": ["r²SCAN+rVV10's adsorption energies of water, with no vibrations, against 10 heats measured on oxides' powders: 39% off on average (our mark is 25%), and 10 are too large in size; the changes between them are 59% off (mark 50%), and 26 of 33 go the right way. This missed our marks.", "r²SCAN+rVV10's adsorption energies of water and ammonia, with no vibrations, against 6 from thermal desorption off single faces of TiO2 and MgO: 24% off on average (our mark is 25%), and 5 are too large in size; the changes between them are 40% off (mark 50%), and 6 of 6 go the right way. This met our marks.", "r²SCAN+rVV10's surface energies with water, against 7 measured on powders: 62% off on average (our mark is 25%), and 0 are too large in size; the changes between them are 92% off (mark 50%), and 13 of 17 go the right way. This missed our marks.", "The crystals' ionisation energies in HSE06, one-shot or self-consistent, against 9 from photoemission on oxides and GaN: 7% off on average (our mark is 10%), and 3 are too large in size; the changes between them are 71% off (mark 50%), and 24 of 27 go the right way. This missed our marks.", "A search with twice the effort, from another seed, found a lower form, by over 0.02 J/m², in 3 of 34 films with an ending or moved ions that keep their phase. The largest gain was 0.09 J/m², or 8% of their mean surface energy.", "The records give the forms so found, but a film with no such start may have missed as much.", "With hydrogen on the faces, the levels depend on which of several nearly tied arrangements is lowest. In 33 of our first 94 watered films with several forms, those within 0.1 eV of each other differed by over 0.5 eV in the vacuum's step, and by up to 1.9 eV, or 30% of an ionisation energy.", "In PBEsol, Quantum ESPRESSO's energies for each area differ from VASP's by 1.1% on average, in 82 of our bare films.", "On average over the 348 of our bare HfO2 films that had both, one-shot HSE06 differs from self-consistent HSE06 by 0.3% in the energy for each area, +0.05 eV (+0.6%) in the ionisation energy and +0.13 eV (+2.5%) in the gap.", "Another code, our DFT code, with its own PAW files, puts the polar, antipolar and tetragonal crystals' r²SCAN+rVV10 energies over the monoclinic's within 2.1 meV per cation of VASP's, and within 3.5%."], "thickness_at_the_crystal's_density_nm": 1.44, "r²SCAN+rVV10_phase": "Of the 78 bonds that its middle has as cut, it has broken 0, and it has made 0 new. As vectors they lie 0.04 Å from the crystal's. The coordination there is 6.7. So it keeps its phase.", "energies": {"about": "The film's energy over that of its crystal and the gases, for the area of its two faces, so it's their mean. The cell takes up 4 H2O, as free molecules at 0 K.", "surface_energy_J_per_m2": {"r²SCAN+rVV10": 0.31, "r²SCAN": 0.185, "PBEsol": 0.124, "LDA": 0.039, "one-shot HSE06": 0.182, "spread_as_percent_of_the_main_value": 87}, "the_compound's_usual_phase": "monoclinic (P2₁/c)", "the_film's_energy_over_that_phase's_crystal_and_the_gases_meV_per_cation": {"r²SCAN+rVV10": 91.6, "r²SCAN": 54.8, "PBEsol": 36.7, "LDA": 11.5, "one-shot HSE06": 53.9}, "coverage": "5.28 × (H2O taken up) per nm²", "energy_of_the_change_from_the_bare_film_eV": {"for": "each (H2O taken up)", "r²SCAN+rVV10": -1.88, "r²SCAN": -1.746, "PBEsol": -1.662, "LDA": -1.986, "one-shot HSE06": -1.576, "methods_agree_on_the_sign": "yes"}}, "r²SCAN+rVV10_stress": {"about": "The film's stress beyond its crystal's, as the mean of its two faces. It's positive where a face would shrink, and x is along the cell's first axis.", "surface_stress_N_per_m": {"xx": -0.42, "yy": 0.83, "xy": -0.01}}, "levels_eV": {"the_top's_vacuum_over_the_bottom's": {"r²SCAN+rVV10": -0.01, "r²SCAN": -0.01, "PBEsol": -0.01, "LDA": -0.01}, "about_the_edges": "Against the vacuum beside each face. The film's own edges are its last filled and first empty levels, wherever in the film they lie. The crystal's edges are those of the bulk, placed by the mean potential at the middle layers' cations, so they leave out surface states and confinement.", "the_film's_own_edges": {"r²SCAN+rVV10": {"top": {"ionisation_energy": 5.74, "electron_affinity": 1.07}, "bottom": {"ionisation_energy": 5.75, "electron_affinity": 1.08}, "gap": 4.67}, "one-shot HSE06": {"top": {"ionisation_energy": 6.51, "electron_affinity": 0.74}, "bottom": {"ionisation_energy": 6.51, "electron_affinity": 0.75}, "gap": 5.76}}, "the_crystal's_edges": {"r²SCAN+rVV10": {"top": {"ionisation_energy": 5.74, "electron_affinity": 1.18}, "bottom": {"ionisation_energy": 5.74, "electron_affinity": 1.19}, "gap": 4.56}, "one-shot HSE06": {"top": {"ionisation_energy": 6.47, "electron_affinity": 0.72}, "bottom": {"ionisation_energy": 6.48, "electron_affinity": 0.72}, "gap": 5.75}}, "change_in_the_crystal's_ionisation_energy_from_the_bare_film_as_the_faces'_mean": {"r²SCAN+rVV10": -0.45, "one-shot HSE06": -0.46, "methods_agree_on_the_sign": "yes"}}, "r²SCAN+rVV10_structure": {"about": "Coordinations are Hoppe's effective ones, with their weighted bond lengths. An anion's charge is Bader's, with its hydrogens'. A face's anions are those down to 1.2 Å under its outer layer of cations.", "space_group_within_0.05_A": "P-1", "its_cut_leaves_two_like_faces": true, "the_crystal": {"coordination": 6.8, "bond_A": 2.125, "bader_charge_e": 2.65, "anions": ["4 O on 3 cations at 2.08 Å, -1.30 e", "4 O on 4 cations at 2.19 Å, -1.35 e"]}, "layers_of_cations_from_the_top": {"coordination": [6.4, 6.9, 6.7, 6.8, 6.7, 6.7, 6.9, 6.4], "bond_A": [2.106, 2.131, 2.122, 2.126, 2.126, 2.122, 2.131, 2.106], "bader_charge_e": [2.64, 2.66, 2.65, 2.65, 2.65, 2.65, 2.66, 2.64]}, "spacings_between_them_A": [1.41, 2.153, 1.479, 2.122, 1.479, 2.153, 1.411], "their_changes_from_the_crystal's_percent": [-6.2, 2.4, -1.6, 0.9, -1.6, 2.4, -6.2], "each_face's_anions_and_any_foreign_ones_inside": {"top": ["4 O on 3 cations at 2.09 Å, -1.30 e", "1 OH on 1 cation at 2.08 Å, -0.70 e", "1 OH on 2 cations at 2.17 Å, -0.69 e", "1 OH2 on 1 cation at 2.23 Å, +0.02 e"], "bottom": ["4 O on 3 cations at 2.09 Å, -1.30 e", "1 OH on 1 cation at 2.08 Å, -0.70 e", "1 OH on 2 cations at 2.17 Å, -0.70 e", "1 OH2 on 1 cation at 2.23 Å, +0.02 e"]}, "cell_A": [[5.249, 0.0, 0.0], [-0.822, 7.215, 0.0], [0.0, 0.0, 31.7]], "fractional_positions": {"H": "0.1696 0.2601 0.7786; 0.9134 0.7767 0.7638; 0.0879 0.9726 0.7583; 0.5495 0.9990 0.7251; 0.4813 0.8104 0.2750; 0.9430 0.8371 0.2416; 0.1178 0.0330 0.2362; 0.8608 0.5496 0.2214", "O": "0.0835 0.8309 0.7562; 0.1083 0.1856 0.7549; 0.3582 0.5201 0.7038; 0.5264 0.9070 0.7032; 0.8798 0.5332 0.7022; 0.0440 0.0130 0.6803; 0.7190 0.2414 0.6640; 0.2473 0.3356 0.6389; 0.8949 0.7285 0.6364; 0.3991 0.7436 0.6361; 0.4684 0.0386 0.5920; 0.9670 0.0483 0.5906; 0.6169 0.4334 0.5882; 0.1338 0.5307 0.5662; 0.8179 0.7646 0.5474; 0.3317 0.8613 0.5263; 0.9815 0.2454 0.5234; 0.4837 0.2543 0.5209; 0.5470 0.5553 0.4791; 0.0492 0.5642 0.4766; 0.6990 0.9483 0.4737; 0.2129 0.0451 0.4526; 0.8969 0.2790 0.4338; 0.4138 0.3763 0.4118; 0.0637 0.7614 0.4093; 0.5623 0.7711 0.4080; 0.6315 0.0661 0.3639; 0.1358 0.0812 0.3635; 0.7833 0.4741 0.3611; 0.3117 0.5682 0.3360; 0.9866 0.7967 0.3197; 0.1508 0.2765 0.2978; 0.5043 0.9026 0.2968; 0.6723 0.2896 0.2962; 0.9222 0.6241 0.2451; 0.9476 0.9788 0.2438", "Hf": "0.0708 0.2984 0.6953; 0.1555 0.7497 0.6898; 0.6034 0.5005 0.6529; 0.7067 0.9752 0.6431; 0.1628 0.8027 0.5834; 0.2551 0.2762 0.5768; 0.6983 0.0183 0.5360; 0.7851 0.4907 0.5309; 0.2456 0.3190 0.4691; 0.3324 0.7914 0.4640; 0.7756 0.5335 0.4232; 0.8679 0.0070 0.4166; 0.3239 0.8345 0.3568; 0.4272 0.3091 0.3471; 0.8751 0.0599 0.3102; 0.9598 0.5112 0.3047"}}, "run_times": ["a crystal's r²SCAN+rVV10 relaxation in VASP, with steps from PET-MAD (12 atoms): 473 s on 16 vCPUs (AMD EPYC).", "a search of the faces with the learned potential PET-MAD, 7 runs (48 to 60 atoms): 143 to 420 s each on 16 vCPUs (AMD EPYC, Intel Xeon).", "a film's r²SCAN+rVV10 relaxation in VASP, with steps from PET-MAD, 4 runs (48 to 60 atoms): 497 to 609 s each on 16 vCPUs (AMD EPYC, Intel Xeon).", "relaxations with the learned potential PET-MAD, 4 runs (48 to 60 atoms): 19 to 36 s each on 8 vCPUs (AMD EPYC, Intel Xeon).", "a film's single points in VASP, in r²SCAN+rVV10, r²SCAN, PBEsol and the LDA, with Bader's charges by critic2, 2 runs (48 to 60 atoms): 663 to 893 s each on 16 vCPUs (AMD EPYC).", "a film's one-shot HSE06 single point in VASP, after one in r²SCAN+rVV10, 2 runs (48 to 60 atoms): 683 to 902 s each on 16 vCPUs (AMD EPYC).", "a crystal's single points in VASP, in r²SCAN+rVV10, r²SCAN, PBEsol and the LDA, with Bader's charges by critic2 (12 atoms): 161 s on 8 vCPUs (AMD EPYC).", "a crystal's one-shot HSE06 single point in VASP, after one in r²SCAN+rVV10, 2 runs (12 atoms): 135 to 168 s each on 8 vCPUs (AMD EPYC).", "a crystal's single points in VASP, in r²SCAN+rVV10, r²SCAN, PBEsol and the LDA, with Bader's charges by critic2 (12 atoms): 176 s on 16 vCPUs (AMD EPYC).", "a film's HSE06 single point in VASP, after one in r²SCAN+rVV10 (48 atoms): 2,405 s on 32 vCPUs (Intel Xeon).", "a crystal's HSE06 single point in VASP, after one in r²SCAN+rVV10 (12 atoms): 1,142 s on 32 vCPUs (AMD EPYC).", "a molecule's r²SCAN+rVV10 relaxation in VASP, and its single points in the other functionals (3 atoms): 457 s on 16 vCPUs (AMD EPYC)."]}